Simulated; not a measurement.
{"formula": "Nb6PdAu", "space_group": "Cmmm", "property": "relaxed structure and formation energy", "method": {"name": "r²SCAN", "program": "our DFT code", "known_error": "On alloys and other crystals with few anions or none in our tests, it missed measured formation enthalpies by 0.05 eV per atom and volumes by 1.5% on average. Its competing phases and elements may have used any of our builds. Put on one zero, their energies agreed within 0.13 meV per atom in nine of ten, but about one magnetic run in fifty ended in another state."}, "notes": ["A learned potential took the relaxation's first steps, and DFT finished it. No distortion of lower symmetry was looked for, except any that an order of spins or orbitals brings, so the crystal may be unstable against one.", "The values with spin–orbit coupling rest on a further run, with no atom moved. All the others leave it out. In our tests on six compounds, our DFT code and VASP differed by 0.01 eV per atom on average in the coupling's effect on the formation energy.", "The hull is built from a list of measured and predicted phases of these elements, in the same method. Most of those were relaxed by a learned potential and then loosely by DFT, which in a few left the potential's cell as it was.", "In our tests the cohesive energies of 22 transition metals missed by 0.4 eV per atom on average, and a compound carries its elements' errors in proportion.", "The states at the Fermi level are averaged over about 0.1 eV.", "A label such as Nb1 counts that element's sites, in the structure's order.", "The formation energy is relative to bcc Nb, fcc Pd (ferromagnetic in r²SCAN, unlike the real metal; the moments lower that metal by about 10 meV per Pd atom) and fcc Au."], "caution": "Some of these results are doubtful; see the notes after them.", "values": {"formation_energy_eV_per_atom": -0.077, "energy_above_hull_meV_per_atom": 87, "cohesive_energy_eV_per_atom": 5.84, "band_gap_eV": 0.0, "states_at_fermi_level_per_eV_per_atom": 0.89, "unenhanced_sommerfeld_coefficient_mJ_per_K2_per_mol_of_atoms": 2.09, "density_g_per_cm3": 10.26, "volume_Å3_per_atom": 17.42, "magnetic_order": "none", "formation_energy_with_spin_orbit_eV_per_atom": -0.092, "band_gap_with_spin_orbit_eV": 0.0, "states_at_fermi_level_with_spin_orbit_per_eV_per_atom": 0.89, "dimensions_of_bonding": 3, "is_polar": false, "nearest_neighbours_Å": {"Nb–Pd": 2.8, "Nb–Nb": 2.82, "Nb–Au": 2.83}, "neighbours": {"Nb1": "10 Nb (4 at 2.83, 4 at 3.18 and 2 at 3.45 Å), 2 Pd at 2.83 Å and 2 Au at 2.83 Å", "Nb2": "2 Pd at 2.80 Å, 10 Nb at 2.82 to 3.56 Å and 2 Au at 2.87 Å", "Nb3": "10 Nb (8 at 2.82 to 2.85 and 2 at 3.45 Å), 2 Au at 3.16 Å and 2 Pd at 3.19 Å", "Pd": "12 Nb (4 at 2.80, 4 at 2.83 and 4 at 3.19 Å)", "Au": "12 Nb (4 at 2.83, 4 at 2.87 and 4 at 3.16 Å)"}, "shortest_distances_of_other_pairs_Å": {"Pd–Au": 3.45}, "lowest_mixture_of_other_formulas": [{"formula": "Nb13Au3", "space_group": "Pmmm", "share_of_atoms": 0.6, "formation_energy_eV_per_atom": -0.11, "structure_is_by_analogy": true}, {"formula": "Nb2Pd", "space_group": "Fmmm", "share_of_atoms": 0.338, "formation_energy_eV_per_atom": -0.244, "structure_is_from": "the Materials Project"}, {"formula": "Nb3PdAu", "space_group": "I4mm", "share_of_atoms": 0.062, "formation_energy_eV_per_atom": -0.244, "structure_is_by_analogy": true}], "energy_above_that_mixture_meV_per_atom": 87}, "structure": {"cell": {"a": 6.9, "b": 8.996, "c": 4.489}, "sites": [["Nb", "4e", 0.25, 0.25, 0], ["Nb", "4h", 0.242, 0, 0.5], ["Nb", "4j", 0, 0.2522, 0.5], ["Pd", "2a", 0, 0, 0], ["Au", "2b", 0.5, 0, 0]], "relaxed_in": "r²SCAN", "before_relaxation": {"source": "a calculated one from the Alexandria database", "space_group": "Cmmm", "cell": {"a": 6.944, "b": 9.059, "c": 4.517}, "sites": [["Nb", "4e", 0.25, 0.25, 0], ["Nb", "4h", 0.2415, 0, 0.5], ["Nb", "4j", 0, 0.2523, 0.5], ["Pd", "2a", 0, 0, 0], ["Au", "2b", 0.5, 0, 0]]}}, "notes_on_the_results": {"notes": ["Another structure of this formula, one built by analogy with a form of Nb₆PtAu, in space group Pm-3, lies 68 meV per atom below the crystal. That structure has a formation energy of −0.145 eV per atom and 17.6 Å³ per atom, and is listed with 8 atoms in its primitive cell. On its own mesh of k-points, that structure's gap is zero in r²SCAN.", "No lower state came from starting with parallel or opposed spins."]}, "run_times": {"relaxation_and_ground_state": ["The learned potential PET-MAD, first guess at the structure, which DFT may not use (8 atoms): 14 s on 4 vCPUs (AMD EPYC).", "Our DFT code, r²SCAN single point, 17 runs (8 atoms): from 9 s (250 k-points, light settings) to 44 s (240 k-points, spin-polarised, light settings) on 4 vCPUs (Intel Xeon), summing to 6.9 min.", "Our DFT code, r²SCAN single point, 3 runs (16 atoms, spin-polarised, light settings): from 17 s (120 k-points) to 23 s (5×5×5 k-mesh) on 16 vCPUs, summing to 57 s.", "Our DFT code, r²SCAN relaxation (8 atoms, 288 k-points, 7 steps): 14 s on 16 vCPUs (Intel Xeon).", "Our DFT code, r²SCAN single point with band energies (8 atoms, 288 k-points, bands at 274 k-points): 15 s on 16 vCPUs (Intel Xeon).", "Our DFT code, r²SCAN single point with density of states (8 atoms, 175 k-points, 1,400-point k-mesh for the density of states): 7 s on 16 vCPUs (Intel Xeon).", "Our DFT code, r²SCAN+SOC single point with density of states (8 atoms, 175 k-points, 1,400-point k-mesh for the density of states): 37 s on 16 vCPUs (Intel Xeon).", "Together these used 63 vCPU-minutes."]}}